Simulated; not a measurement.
{"formula": "Nb2C", "space_group": "Pnma", "property": "relaxed structure and ground state", "method": {"name": "r²SCAN", "program": "dft", "in_general": "The crystal is relaxed with density functional theory in a plane-wave PAW code, using r²SCAN, a meta-GGA functional, with spin. DFT starts from a learned potential's guess (PET-MAD or PET-OMat) where that lies near the starting structure, and from the starting structure too where the guess goes far. A few collinear magnetic orders are tried wherever a moment survives, and the relaxation keeps the starting symmetry unless such an order lowers it. All this is at 0 K, for perfectly ordered crystals, without zero-point energy, spin–orbit coupling, a Hubbard U or long-range dispersion forces.", "caveats": ["This is the form with its C ordered in Pnma. Other orderings have been reported."]}, "structure": {"cell": {"a": 10.973, "b": 3.093, "c": 4.976}, "sites": [["Nb", "4c", 0.0461, 0.25, 0.246], ["Nb", "4c", 0.2033, 0.25, 0.7348], ["C", "4c", 0.3757, 0.25, 0.4902]], "relaxed_in": "r²SCAN", "starting_structure": "a calculated one from the Materials Project", "before_relaxation": {"space_group": "Pnma", "cell": {"a": 11.036, "b": 3.106, "c": 4.992}, "sites": [["Nb", "4c", 0.0463, 0.25, 0.2464], ["Nb", "4c", 0.203, 0.25, 0.7335], ["C", "4c", 0.3755, 0.25, 0.4896]]}}, "values": {"volume_Å3_per_atom": 14.07, "density_g_per_cm3": 7.78, "formation_energy_eV_per_atom": -0.591, "cohesive_energy_eV_per_atom": 7.42, "band_gap_eV": 0.0, "magnetic_order": "none"}, "notes_on_the_results": {"notes": ["Relaxed Nb₂C: space group Pnma, 12 atoms in the primitive cell, 14.07 Å³ per atom, 7.78 g/cm³", "Neighbours: Nb1 has 3 C (2 at 2.18 and 1 at 2.21 Å) and 12 Nb at 2.98 to 3.16 Å. Nb2 has 3 C (2 at 2.18 and 1 at 2.25 Å) and 12 Nb at 2.98 to 3.16 Å. C has 6 Nb (4 at 2.18, 1 at 2.21 and 1 at 2.25 Å) [CNb₆ octahedron].", "Formation energy: −0.591 eV per atom, from bcc Nb (space group Im-3m) and graphite (space group P6_3/mmc).", "Cohesive energy: 7.42 eV per atom, from free atoms. The elements' own are Nb 6.43, C 7.61. The calculated values leave out spin–orbit coupling, which lowers the cohesive energy of this crystal by 0.06 eV per atom, to 7.36. That estimate has only the changes in the elements' own cohesive energies.", "Magnetism: no moments. No lower state came from starting with parallel spins.", "Band gap (r²SCAN): none, so it is a metal. Its electrons could fill whole bands, but these overlap the next by at least 0.70 eV. The density of states at the Fermi level, averaged over about 0.1 eV, is 0.20 per eV per atom."]}, "run_times": {"this_calculation": ["r²SCAN single point, 5 runs (12 atoms): from 9 s (216 k-points, light settings) to 18 s (480 k-points) on 4 vCPUs (AMD EPYC), summing to 68 s.", "r²SCAN relaxation (12 atoms, 240 k-points, 5 steps): 8 s on 16 vCPUs (AMD EPYC).", "r²SCAN single point with band energies (12 atoms, 264 k-points, bands at 246 k-points): 10 s on 16 vCPUs (AMD EPYC).", "Together these used 9.3 vCPU-minutes."]}}